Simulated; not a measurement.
{"formula": "V6GaSn", "space_group": "Pm-3", "property": "magnetic moments under pressure", "method": {"name": "r²SCAN, from cells of slightly less and more volume with the shape and atoms relaxed, at 0 K", "program": "dft", "known_error": "In our tests of r²SCAN on three strongly magnetic metals, the net moment's fall with pressure was within 12% of the measured one in two of them, but three times too small in YFe₂, and in 29 crystals whose d ln m/d ln V was 1 or more, another meta-GGA found no magnetic order in half, and typically differed by a factor of two in the rest."}, "notes": ["r²SCAN can give V, Cr or Mn moments that are too large, or that the real metal lacks, and may then make it far too soft. In one test, on ten metals in which a third or more of the atoms were of those elements and had at least 1 μB, three bulk moduli were 24 to 43% below the measured ones, and the rest within 18%.", "The values leave out spin–orbit coupling.", "The remaining notes are on the crystal's structure and ground state.", "r²SCAN can give a metal moments that are too large, or that the real one lacks, and can choose the wrong order."], "caution": "The crystal's structure or ground state is in some doubt; see the notes after the results.", "values": {"log_moment_slope_with_log_volume": 2.57, "hydrostatic_bulk_modulus_GPa": 125}, "structure": {"cell": {"a": 4.927}, "sites": [["V", "6f", 0.2433, 0, 0.5], ["Ga", "1a", 0, 0, 0], ["Sn", "1b", 0.5, 0.5, 0.5]], "relaxed_in": "r²SCAN", "starting_structure": "a calculated one from the Materials Project"}, "ground_state": {"method": "r²SCAN", "program": "dft", "energy_above_hull_meV_per_atom": 35, "magnetic_order": "antiferromagnetic"}, "notes_on_the_results": {"notes": ["With 2% less and more volume (steps of 0.02 in ln V), and the shape and atoms relaxed, in the same magnetic order, the pressure changes by +2.63 and −2.38 GPa, which is a bulk modulus of 125 GPa.", "The integral of the spin density's size, which is 1.25 μB per atom, changes by −5.23% when squeezed and by +5.06% when stretched, so d ln m/d ln V is 2.57.", "The remaining notes are on the crystal's structure and ground state.", "In its magnetic order, a distortion strains the crystal by up to 0.6% and shifts atoms by up to 0.05 Å, which is averaged out in the structure that is given."]}, "run_times": {"this_property": ["r²SCAN relaxation in a fixed cell, 5 runs (8 atoms, 686 k-points, spin-polarised): from 15 s (1 step) to 44 s (4 steps) on 16 vCPUs, summing to 2.6 min."]}}